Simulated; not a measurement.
{"material": "Fm-3m NiSi₂(111) on Pbcn V₂C(010)", "family": "joints between two conductors", "design": {"substrate": "V2C", "film": "NiSi2", "fit": 1}, "method": "One abrupt interface between two stoichiometric slabs in vacuum, at 0 K, with the film strained to the substrate. Indices are on the axes of each space group's standard setting. Each crystal was relaxed beforehand in r²SCAN+rVV10 in VASP. The learned potential PET-MAD ranked its faces and endings, and with D3 chose the arrangement, and but for magnetic metals and some other magnets set the film's thinning and inner displacements and each slab's far face, which DFT holds as they are. r²SCAN+rVV10 in our DFT code (PAW, 480 eV, dipole correction) relaxed up to 6 Å on each side of the interface, and the same atoms of each slab alone, for up to three pairs of endings. The values are those of the pair with the highest work of separation less the cost of its two cuts, which is the potential's less what the bare slabs gain in DFT.", "check_against_measurements": {"summary": "The works were compared with published values for 30 pairs. The 6 pairs of solid elements, whose values rest on estimated surface energies, were 0.27 J/m² off (root mean square), but the 24 of a metal on a carbide, nitride or boride, mostly measured as liquid drops and then raised by 28% (the median by which the solid metals' calculated surface energies exceed their liquids' measured surface tensions), were 1.3 J/m² too high on average, and their differences hardly beat predicting none (1.15 against 1.26 J/m²). The work functions of 41 faces, nearly all of elements, were 0.31 eV off, and 0.11 eV too low on average. Works between other compounds, and the distance, are unchecked. About a fifth of the library was added after this comparison: most of its magnets, ordered alloys and semimetals, every crystal of over 24 atoms, and those with Pr, Nd or a noble gas.", "properties": {"work of separation": {"bar": "missed, with an error in a change of 1.18 J/m², against a bar of 0.45 and 1.44 for predicting no change", "least_change_taken_as_resolved": "1.45 J/m²"}, "contact potential": {"bar": "missed, with an error in a change of 0.41 eV, against a bar of 0.30 and 0.82 for predicting no change", "least_change_taken_as_resolved": "0.45 eV"}}}, "warnings": ["Nothing tests whether the two crystals would react, or whether this interface could be grown. Other faces, endings or oxygen contents can give very different values."], "substrate": {"formula": "V2C", "space_group": "Pbcn", "lattice_lengths_A": [4.504, 5.737, 4.997], "face": "(010)", "cells_in_the_ending": 1, "outer_planes_before_relaxing": "V₂C, V₂C at 1.4 Å, V₂C at 2.9 Å", "bare_work_function_eV": 3.65}, "film": {"formula": "NiSi2", "space_group": "Fm-3m", "lattice_lengths_A": [5.375, 5.375, 5.375], "face": "(111)", "cells_in_the_ending": 1, "outer_planes_before_relaxing": "Si, Ni at 0.8 Å, Si at 1.6 Å", "note": "The lattice lengths are the unstrained crystal's, and the bare levels the strained film's.", "bare_work_function_eV": 4.75}, "fit": "7 cells of NiSi₂(111) on 4 of V₂C(010), with [12-3] along [001], in 90.0 Å² and 204 atoms; the film is strained by +3.4% and −0.6% in the plane and −0.8% along its normal", "values": {"work_of_separation_J_per_m2": 3.9, "shortest_distance_across_A": 1.86, "contact_potential_eV": 1.1}, "standard_errors": {"work_of_separation_J_per_m2": 0.07, "contact_potential_eV": 0.06, "shortest_distance_across_A": 0.01}, "definitions": {"work_of_separation_J_per_m2": "The energy to part the interface into two relaxed slabs, with the film still strained.", "shortest_distance_across_A": "The shortest distance between an atom of the substrate and one of the film.", "contact_potential_eV": "The film's work function less the substrate's, on the bare faces that join.", "standard_errors": "Rough allowances for tied endings, a field in a slab, charge in r²SCAN's bands or a semimetal's gap on the k-mesh. They aren't statistical, and leave out the method's own error."}, "search": ["the learned potential PET-MAD, with D3's dispersion, relaxed 32 placings of 2 pairs of endings, and has a work of separation of 4.25 J/m² for this one", "V₂C ends, before relaxing and in one cell of its face, in V₂C, V₂C at 1.4 Å, V₂C at 2.9 Å", "NiSi₂ ends, before relaxing and in one cell of its face, in Si, Ni at 0.8 Å, Si at 1.6 Å"], "other_endings": ["in the same DFT with V₂C ending in V₂C, V₂C at 1.5 Å, V₂C at 2.9 Å, which ranks 0.08 J/m² behind: contact potential +0.98 eV and work of separation 3.76 J/m² (its joined cell's furthest atom, of Si, moved 1.10 Å)", "another pair of endings ties with the first, in this ranking or in the potential's alone, so its values could have come first"], "bonding": "shortest distance across 1.86 Å (Si–C, the film's atom first); contacts within 1.17 times their covalent radii and 0.7 Å of both atoms' shortest: Si–C 5.6 per nm² at 1.86–2.04 Å, Si–V 14.4 per nm² at 2.37–2.98 Å, Ni–V 10.0 per nm² at 2.52–3.01 Å", "structure": {"cell_A": [[0.0, 9.994, 0.0], [-9.007, -4.997, 0.0], [0.0, 0.0, 38.4]], "symbols": "C V V V V C C V V V V C C V V V V C C V V V V C C V V V V C C V V V V C C V V V V C C V V V V C C V V V V C C V V V V C C V V V V C C V V V V C C V V V V C C V V V V C C V V V V C C V V V V C C V V V V C C V V V V C C V V V V C C V V V V C Si Ni Si Si Ni Si Si Ni Si Si Ni Si Si Ni Si Si Ni Si Si Ni Si Si Ni Si Si Ni Si Si Ni Si Si Ni Si Si Ni Si Si Ni Si Si Ni Si Si Ni Si Si Ni Si Si Ni Si Si Ni Si Si Ni Si Si Ni Si Si Ni Si Si Ni Si Si Ni Si Si Ni Si Si Ni Si Si Ni Si Si Ni Si Si Ni Si", "substrate_atoms": 120, "positions_from_the_learned_potential_A": [[-4.5, 1.25, 6.63], [-3.38, 4.7, 6.76], [-1.12, 2.79, 6.76], [-1.23, 0.34, 7.97], [-3.28, 2.15, 7.97], [-4.5, 3.74, 8.05], [-2.25, 1.25, 9.48], [-1.09, 2.86, 9.53], [-3.42, 4.63, 9.53], [-3.4, 2.12, 10.86], [-1.1, 0.37, 10.86], [-2.25, 3.75, 10.91], [-4.5, 1.25, 12.33], [-3.34, 4.62, 12.38], [-1.16, 2.88, 12.38], [-1.16, 0.38, 13.72], [-3.34, 2.12, 13.72], [-4.5, 3.75, 13.77], [-2.26, 1.26, 15.18], [-1.11, 2.88, 15.23], [-3.4, 4.61, 15.24], [-3.42, 2.13, 16.56], [-1.09, 0.37, 16.55], [-2.26, 3.75, 16.62], [-4.55, 1.24, 18.07], [-3.27, 4.67, 18.13], [-1.17, 2.85, 18.06], [-1.11, 0.36, 19.38], [-3.38, 2.1, 19.39], [-4.45, 3.72, 19.39], [-4.5, 6.24, 6.63], [-3.38, -0.3, 6.76], [-1.12, 7.79, 6.76], [-1.23, 5.34, 7.97], [-3.28, 7.15, 7.97], [-4.5, -1.25, 8.05], [-2.25, 6.24, 9.48], [-1.09, 7.86, 9.53], [-3.42, -0.37, 9.53], [-3.4, 7.12, 10.86], [-1.1, 5.37, 10.86], [-2.25, 8.74, 10.91], [-4.5, 6.25, 12.33], [-3.34, -0.38, 12.38], [-1.16, 7.87, 12.38], [-1.16, 5.38, 13.72], [-3.34, 7.12, 13.72], [-4.5, -1.25, 13.77], [-2.25, 6.24, 15.18], [-1.1, 7.87, 15.22], [-3.4, -0.37, 15.22], [-3.43, 7.13, 16.55], [-1.09, 5.36, 16.57], [-2.26, -1.25, 16.59], [-4.48, 6.27, 18.07], [-3.35, -0.32, 18.03], [-1.19, 7.83, 18.05], [-1.19, 5.32, 19.41], [-3.28, 7.28, 19.33], [-4.55, -1.22, 19.44], [-9.01, -3.75, 6.63], [-7.89, -0.3, 6.76], [-5.63, -2.2, 6.76], [-5.73, 5.34, 7.97], [-7.78, -2.85, 7.97], [-9.01, -1.25, 8.05], [-6.76, 6.24, 9.48], [-5.59, -2.13, 9.53], [-7.92, -0.37, 9.53], [-7.91, -2.88, 10.86], [-5.6, 5.37, 10.86], [-6.76, -1.25, 10.91], [0.0, 1.25, 12.33], [-7.85, -0.38, 12.38], [-5.67, -2.12, 12.38], [-5.67, 5.38, 13.72], [-7.85, -2.88, 13.72], [0.0, 3.75, 13.77], [-6.74, 6.25, 15.19], [-5.6, -2.11, 15.25], [-7.91, -0.38, 15.25], [-7.9, -2.87, 16.57], [-5.58, 5.37, 16.58], [-6.76, -1.24, 16.65], [-9.0, -3.76, 18.01], [-7.81, -0.34, 18.16], [-5.69, -2.12, 18.14], [-5.61, 5.3, 19.36], [-7.86, -2.85, 19.4], [-0.0, 3.72, 19.47], [-9.01, 1.25, 6.63], [-7.89, 4.7, 6.76], [-5.63, 2.79, 6.76], [-5.73, 0.34, 7.97], [-7.78, 2.15, 7.97], [-9.01, 3.74, 8.05], [-6.76, 1.25, 9.48], [-5.59, 2.86, 9.53], [-7.92, 4.63, 9.53], [-7.91, 2.12, 10.86], [-5.6, 0.37, 10.86], [-6.76, 3.75, 10.91], [0.0, 6.25, 12.33], [-7.85, 4.62, 12.38], [-5.67, 2.88, 12.38], [-5.67, 0.38, 13.72], [-7.85, 2.12, 13.72], [0.0, 8.74, 13.77], [-6.76, 1.24, 15.19], [-5.6, 2.87, 15.23], [-7.9, 4.62, 15.22], [-7.92, 2.13, 16.57], [-5.62, 0.38, 16.6], [-6.75, 3.75, 16.61], [-0.01, 6.24, 18.06], [-7.8, 4.65, 18.08], [-5.72, 2.83, 18.12], [-5.63, 0.39, 19.63], [-7.85, 2.18, 19.39], [-0.01, 8.74, 19.39], [-8.49, -1.99, 31.77], [-1.21, 4.42, 31.03], [-1.66, 2.26, 30.33], [-1.2, 4.43, 28.74], [-1.64, 2.27, 27.97], [-8.52, -2.03, 27.24], [-1.64, 2.28, 25.66], [-8.51, -2.02, 24.94], [-1.25, 4.38, 24.19], [-8.56, -1.96, 22.62], [-1.28, 4.45, 21.95], [-1.16, 2.61, 20.61], [-2.06, 0.15, 31.77], [-3.79, 1.56, 31.03], [-4.23, -0.6, 30.33], [-3.77, 1.58, 28.74], [-4.22, -0.58, 27.97], [-2.09, 0.11, 27.24], [-4.22, -0.58, 25.66], [-2.1, 0.13, 24.93], [-3.85, 1.51, 24.09], [-2.08, 0.23, 22.59], [-3.98, 1.47, 21.82], [-3.33, -0.34, 20.53], [-7.2, 4.44, 31.77], [-8.93, -4.15, 31.03], [-0.37, 8.68, 30.33], [-8.92, -4.13, 28.74], [-0.36, 8.7, 27.97], [-7.23, 4.39, 27.24], [-0.38, 8.71, 25.66], [-7.26, 4.4, 24.93], [-8.97, -4.16, 24.13], [-7.26, 4.4, 22.62], [-8.99, -4.08, 21.84], [-0.3, 8.66, 21.22], [-4.63, 7.29, 31.77], [-6.36, -1.29, 31.03], [-6.8, -3.45, 30.33], [-6.35, -1.28, 28.74], [-6.79, -3.44, 27.97], [-4.66, 7.25, 27.24], [-6.79, -3.44, 25.66], [-4.66, 7.25, 24.92], [-6.38, -1.32, 24.14], [-4.65, 7.33, 22.55], [-6.53, -1.35, 21.89], [-6.68, -3.56, 21.31], [-0.77, 6.58, 31.77], [-2.5, 7.99, 31.03], [-2.94, 5.83, 30.33], [-2.49, 8.0, 28.74], [-2.93, 5.84, 27.97], [-0.8, 6.54, 27.24], [-2.94, 5.84, 25.65], [-0.8, 6.54, 24.94], [-2.52, 7.97, 24.16], [-0.8, 6.56, 22.6], [-2.5, 7.99, 21.91], [-3.02, 5.75, 21.16], [-5.92, 0.87, 31.77], [-7.65, 2.28, 31.03], [-8.09, 0.12, 30.33], [-7.63, 2.29, 28.74], [-8.08, 0.13, 27.97], [-5.95, 0.83, 27.24], [-8.08, 0.13, 25.66], [-5.95, 0.81, 24.95], [-7.66, 2.22, 24.16], [-5.97, 0.76, 22.59], [-7.64, 2.23, 21.92], [-8.03, 0.02, 20.81], [-3.34, 3.72, 31.77], [-5.07, 5.13, 31.03], [-5.52, 2.97, 30.33], [-5.06, 5.15, 28.74], [-5.5, 2.99, 27.97], [-3.37, 3.68, 27.24], [-5.51, 2.98, 25.65], [-3.37, 3.65, 24.93], [-5.09, 5.08, 24.2], [-3.36, 3.58, 22.53], [-5.1, 5.0, 21.98], [-5.56, 2.91, 20.77]], "relaxed_positions_A": [[-4.5, 1.25, 6.63], [-3.38, 4.7, 6.76], [-1.12, 2.79, 6.76], [-1.23, 0.34, 7.97], [-3.28, 2.15, 7.97], [-4.5, 3.74, 8.05], [-2.25, 1.25, 9.48], [-1.09, 2.86, 9.53], [-3.42, 4.63, 9.53], [-3.4, 2.12, 10.86], [-1.1, 0.37, 10.86], [-2.25, 3.75, 10.91], [-4.5, 1.25, 12.33], [-3.34, 4.62, 12.38], [-1.16, 2.88, 12.38], [-1.16, 0.38, 13.72], [-3.34, 2.12, 13.72], [-4.5, 3.75, 13.77], [-2.26, 1.25, 15.19], [-1.1, 2.89, 15.23], [-3.41, 4.61, 15.25], [-3.42, 2.12, 16.58], [-1.1, 0.38, 16.55], [-2.26, 3.75, 16.63], [-4.54, 1.24, 18.09], [-3.29, 4.66, 18.13], [-1.16, 2.87, 18.06], [-1.11, 0.35, 19.39], [-3.36, 2.11, 19.42], [-4.44, 3.73, 19.39], [-4.5, 6.24, 6.63], [-3.38, -0.3, 6.76], [-1.12, 7.79, 6.76], [-1.23, 5.34, 7.97], [-3.28, 7.15, 7.97], [-4.5, -1.25, 8.05], [-2.25, 6.24, 9.48], [-1.09, 7.86, 9.53], [-3.42, -0.37, 9.53], [-3.4, 7.12, 10.86], [-1.1, 5.37, 10.86], [-2.25, 8.74, 10.91], [-4.5, 6.25, 12.33], [-3.34, -0.38, 12.38], [-1.16, 7.87, 12.38], [-1.16, 5.38, 13.72], [-3.34, 7.12, 13.72], [-4.5, -1.25, 13.77], [-2.25, 6.24, 15.19], [-1.1, 7.87, 15.23], [-3.41, -0.37, 15.23], [-3.42, 7.12, 16.57], [-1.08, 5.36, 16.58], [-2.26, -1.25, 16.6], [-4.48, 6.28, 18.1], [-3.35, -0.34, 18.04], [-1.21, 7.81, 18.07], [-1.18, 5.31, 19.45], [-3.3, 7.28, 19.38], [-4.57, -1.22, 19.53], [-9.01, -3.75, 6.63], [-7.89, -0.3, 6.76], [-5.63, -2.2, 6.76], [-5.73, 5.34, 7.97], [-7.78, -2.85, 7.97], [-9.01, -1.25, 8.05], [-6.76, 6.24, 9.48], [-5.59, -2.13, 9.53], [-7.92, -0.37, 9.53], [-7.91, -2.88, 10.86], [-5.6, 5.37, 10.86], [-6.76, -1.25, 10.91], [0.0, 1.25, 12.33], [-7.85, -0.38, 12.38], [-5.67, -2.12, 12.38], [-5.67, 5.38, 13.72], [-7.85, -2.88, 13.72], [0.0, 3.75, 13.77], [-6.75, 6.25, 15.2], [-5.6, -2.1, 15.25], [-7.92, -0.38, 15.26], [-7.92, -2.87, 16.57], [-5.57, 5.39, 16.57], [-6.77, -1.24, 16.67], [-9.0, -3.78, 18.03], [-7.84, -0.37, 18.16], [-5.67, -2.09, 18.16], [-5.63, 5.32, 19.37], [-7.84, -2.9, 19.38], [0.02, 3.7, 19.52], [-9.01, 1.25, 6.63], [-7.89, 4.7, 6.76], [-5.63, 2.79, 6.76], [-5.73, 0.34, 7.97], [-7.78, 2.15, 7.97], [-9.01, 3.74, 8.05], [-6.76, 1.25, 9.48], [-5.59, 2.86, 9.53], [-7.92, 4.63, 9.53], [-7.91, 2.12, 10.86], [-5.6, 0.37, 10.86], [-6.76, 3.75, 10.91], [0.0, 6.25, 12.33], [-7.85, 4.62, 12.38], [-5.67, 2.88, 12.38], [-5.67, 0.38, 13.72], [-7.85, 2.12, 13.72], [0.0, 8.74, 13.77], [-6.75, 1.24, 15.21], [-5.59, 2.87, 15.24], [-7.9, 4.62, 15.23], [-7.91, 2.11, 16.59], [-5.6, 0.38, 16.61], [-6.74, 3.75, 16.62], [-0.02, 6.23, 18.08], [-7.8, 4.63, 18.09], [-5.73, 2.82, 18.12], [-5.63, 0.41, 19.7], [-7.85, 2.16, 19.4], [-0.0, 8.72, 19.39], [-8.48, -1.96, 31.84], [-1.2, 4.45, 31.09], [-1.64, 2.29, 30.4], [-1.19, 4.46, 28.81], [-1.63, 2.31, 28.03], [-8.51, -2.0, 27.3], [-1.64, 2.29, 25.73], [-8.51, -2.02, 25.0], [-1.23, 4.39, 24.23], [-8.56, -1.99, 22.67], [-1.26, 4.43, 21.98], [-1.14, 2.57, 20.64], [-2.05, 0.19, 31.84], [-3.78, 1.6, 31.09], [-4.22, -0.56, 30.4], [-3.76, 1.61, 28.81], [-4.2, -0.55, 28.03], [-2.07, 0.14, 27.3], [-4.21, -0.57, 25.72], [-2.09, 0.14, 24.99], [-3.84, 1.51, 24.14], [-2.09, 0.2, 22.66], [-3.97, 1.48, 21.85], [-3.3, -0.35, 20.58], [-7.19, 4.47, 31.84], [-8.92, -4.12, 31.09], [-0.36, 8.72, 30.4], [-8.91, -4.1, 28.81], [-0.34, 8.73, 28.03], [-7.22, 4.43, 27.3], [-0.36, 8.72, 25.72], [-7.25, 4.41, 24.98], [-8.96, -4.16, 24.18], [-7.25, 4.37, 22.65], [-8.98, -4.13, 21.88], [-0.29, 8.62, 21.22], [-4.62, 7.32, 31.84], [-6.35, -1.26, 31.09], [-6.79, -3.42, 30.4], [-6.34, -1.25, 28.81], [-6.78, -3.4, 28.03], [-4.65, 7.28, 27.3], [-6.78, -3.43, 25.72], [-4.65, 7.26, 24.98], [-6.38, -1.32, 24.21], [-4.65, 7.3, 22.61], [-6.51, -1.37, 21.95], [-6.69, -3.57, 21.34], [-0.76, 6.61, 31.84], [-2.49, 8.02, 31.09], [-2.93, 5.86, 30.4], [-2.48, 8.03, 28.81], [-2.92, 5.88, 28.03], [-0.79, 6.57, 27.3], [-2.92, 5.85, 25.7], [-0.78, 6.56, 24.99], [-2.51, 7.97, 24.2], [-0.79, 6.55, 22.63], [-2.48, 7.96, 21.94], [-3.0, 5.72, 21.22], [-5.91, 0.9, 31.84], [-7.64, 2.31, 31.09], [-8.08, 0.15, 30.4], [-7.62, 2.32, 28.81], [-8.06, 0.16, 28.03], [-5.93, 0.86, 27.3], [-8.07, 0.15, 25.72], [-5.94, 0.82, 25.01], [-7.63, 2.22, 24.17], [-5.95, 0.73, 22.64], [-7.6, 2.2, 21.91], [-8.04, -0.05, 20.83], [-3.33, 3.75, 31.84], [-5.06, 5.16, 31.09], [-5.51, 3.0, 30.4], [-5.05, 5.18, 28.81], [-5.49, 3.02, 28.03], [-3.36, 3.71, 27.3], [-5.5, 3.0, 25.72], [-3.36, 3.67, 24.98], [-5.08, 5.08, 24.23], [-3.37, 3.58, 22.59], [-5.1, 5.0, 21.99], [-5.53, 2.95, 20.78]], "largest_force_eV_per_A": 0.027}, "run_times": ["structure search with the learned potential PET-MAD and D3 (204 atoms): 315 s on 16 vCPUs (Intel Xeon).", "r²SCAN+rVV10 relaxation of a slab in our DFT code, 5 runs (84 to 204 atoms): 59 to 1,176 s each on 16 vCPUs (AMD EPYC, Intel Xeon).", "r²SCAN+rVV10 single point of a slab in our DFT code, 2 runs (204 atoms): 267 to 276 s each on 60 vCPUs (AMD EPYC).", "r²SCAN+rVV10 single point of a slab in our DFT code, 3 runs (84 to 120 atoms): 50 to 231 s each on 16 vCPUs (AMD EPYC, Intel Xeon)."]}